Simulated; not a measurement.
{"what": "Modifying a surface, as before an etch: added O, on bare TiN(100)", "coverage": "8 O atoms in the cell, which is 11.2 per nm², or 1 for each (1×1) cell of the unreconstructed face", "series": "The coverage changes, through 1, 2, 4, 6, 8, 12 and 16 in the cell.", "method": "Plane-wave PAW DFT in our DFT code, with a smooth cutoff centred on 570 eV, a shifted 4×4 mesh, a dipole correction, and Gaussian smearing of 0.2 eV, extrapolated to zero. Slabs and gases were relaxed in r²SCAN+rVV10. RPBE and rev-vdW-DF2 are single points on the r²SCAN+rVV10 structures and lattice, and of those only rev-vdW-DF2 has dispersion. The cell keeps the untreated lattice, so a modified layer can be strained. Energies have no zero-point, thermal or spin–orbit terms, and none is a barrier. Each slab's energy had a search for lower electronic states, spin-polarised ones included. Each gas is the lowest of a few shapes, in each functional's own lowest spin, which needn't be the measured ground state.", "starting_surface": "Ti₃₂N₃₂, over 71.4 Å². The slab was cut from the bulk crystal, with 4 atomic layers. The lowest 2 are held at the bulk's places.", "search": "Basin hopping with short anneals, on the learned potentials PET-MAD-XS and PET-MAD-S (1.6), which have no spin, tried 11,181 structures, with the added atoms on the surface, in its bonds and beneath it. From the lowest, 200 more were tried on another learned potential. The lowest structures on like materials, at a lower coverage (repeated at other sites) and with other added elements were also tried here, first on a learned potential. The structure shown was missed by this coverage's own search, and made from the lowest on a material with other elements of the same groups. The surface's own atoms could move, but none was added or lost. A structure didn't count if a molecule had come off, if two like added atoms had bonded, if one lay among the held atoms, or if it stood over 6 Å above the starting top. DFT calculated 19 of them and relaxed 2, with PET-MAD-S choosing the optimiser's steps. DFT ranked them without spin, apart from the few that had a search for lower states, and then tried 17 of the others again with spin. The lowest in this cell needn't be the real surface's form, nor one that it can reach.", "known_errors": "This surface's values haven't been checked against measurements. On elemental metals, r²SCAN+rVV10 overbound 14 measured adatoms by a mean 12% of their bonds (0.41 eV), and RPBE erred by 5%. Against nine measured enthalpies of reactions among main-group gases, the bare electronic energies were off by a mean 2% (0.16 eV) in r²SCAN+rVV10, 8% in RPBE, 5% in rev-vdW-DF2 and 2% in HSE06. Against four of tungsten's fluorides, which also lack spin–orbit coupling, r²SCAN+rVV10 overbound by a mean 7% (0.9 eV). Removal energies haven't been checked against measurements, and aren't etch rates. They can jump by several eV between coverages, with how well the hole heals. Of about 1,600 whose remaining atoms another calculation also reached, a fifth were over 10% lower with the rest in its lowest known form. RPBE's removal energies can be far below the others'. In one test each on Si, TiN and HfO₂, relaxing the slabs in RPBE at its own volume raised them by 1, 5 and 19% (up to 0.65 eV), which closed under a fifth of that difference. A second search, twice as hard and from another seed, ended over 0.05 eV a cell above or below the first in 3 of 78 plain overlayers, and in 33 of 76 rebuilt layers. Those 33 differed by a median 3% of the mean reaction energy (0.04 eV), and four by over 10%. On the same structures and one k-point, VASP differed from our DFT code by a mean 0.7% in both 173 reaction energies (0.01 eV) and 100 removal energies (0.03 eV). Lower structures can still have been missed. A rebuilt layer's shift of levels depends on the structure that its search ended in, which all the methods share. In 76 such layers a second search moved it by a mean 22% (0.24 eV) in r²SCAN+rVV10, and by up to 2 eV, with a change of sign. It moved 78 plain overlayers' shifts by a mean 4%, and seven of those by 0.05 to 0.5 eV. We relaxed six structures on this face again in r²SCAN+rVV10, on a slab with two more free layers. That raised their mean reaction energies by 1 to 5% (0.05 to 0.13 eV), and moved their changes of the work function by at most 4%.", "doubts": ["Some of these results are doubtful; see the notes after them."], "lowest_structure_in_r²SCAN+rVV10": "Back bonds broken in the cell: 22. Added atoms that lie beneath a neighbour: 0. Atoms other than H, N, O, S and halogens that lie over 1.2 Å from the starting places that they best match: 6 Ti (up to 4.0 Å; 3 lifted by over 1.5 Å, and at most 4.0). New bonds among the surface's own atoms: 1 Ti–N.", "reaction_energies_eV (negative is downhill)": [{"reaction": "1/2 O₂(g) → O(surface)", "mean_from_the_starting_surface": {"r²SCAN+rVV10": -3.4, "RPBE": -2.84, "rev-vdW-DF2": -3.08}, "methods_on_its_sign": "they agree", "mean_from_6_to_8_in_the_cell": {"r²SCAN+rVV10": -3.23, "RPBE": -2.64, "rev-vdW-DF2": -2.91}}, {"reaction": "O(g) → O(surface)", "mean_from_the_starting_surface": {"r²SCAN+rVV10": -6.23, "RPBE": -5.74, "rev-vdW-DF2": -6.16}, "methods_on_its_sign": "they agree"}, {"reaction": "H₂O(g) → O(surface) + H₂(g)", "mean_from_the_starting_surface": {"r²SCAN+rVV10": -0.91, "RPBE": -0.48, "rev-vdW-DF2": -0.65}, "methods_on_its_sign": "they agree"}], "taking_off_an_atom": {"about": "The energy to take one atom of the surface into the gas, alone or with ligands from within 5 Å. PET-MAD-S ranked up to 12 unlike atoms that have enough within that reach, mostly with only their own and the nearest others, and DFT relaxed what the easiest of those left behind. That had no further search, so each value is an upper bound on its reaction's energy in this cell. A lone atom was taken from a modified site. Bonds and moves are net changes, since a like atom can drop into the hole. Only these products were tried.", "from_this_surface": [{"leaves_as": "Ti(g)", "its_unpaired_electrons_in_r²SCAN+rVV10": 4, "energy_eV": {"r²SCAN+rVV10": 10.7, "RPBE": 9.65, "rev-vdW-DF2": 11.18}, "methods_on_the_sign": "they agree", "bonds_cut": {"Ti–N": 5, "Ti–O": 1}, "atoms_tried": 8, "largest_move_of_the_rest_Å": 0.4}, {"leaves_as": "TiO₂(g)", "its_unpaired_electrons_in_r²SCAN+rVV10": 0, "energy_eV": {"r²SCAN+rVV10": 8.31, "RPBE": 5.59, "rev-vdW-DF2": 7.51}, "methods_on_the_sign": "they agree", "bonds_cut": {"Ti–N": 1, "Ti–O": 6}, "net_bonds_gained_by_the_rest": {"Ti–N": -1}, "its_ligands": "It had 2 of its 2 ligands already.", "atoms_tried": 9, "largest_move_of_the_rest_Å": 0.55}, {"leaves_as": "NO(g)", "its_unpaired_electrons_in_r²SCAN+rVV10": 1, "energy_eV": {"r²SCAN+rVV10": 7.39, "RPBE": 5.87, "rev-vdW-DF2": 6.66}, "methods_on_the_sign": "they agree", "bonds_cut": {"Ti–N": 3, "Ti–O": 2}, "net_bonds_gained_by_the_rest": {"Ti–N": 1, "Ti–O": 1}, "its_ligands": "It had none of its 1 ligand, and took 1 from other atoms.", "atoms_tried": 8, "largest_move_of_the_rest_Å": 1.53, "with_the_rest_in_its_lowest_known_form": {"about": "Another calculation reached a lower structure of the remaining atoms, by taking NO off the surface with added O (8 in the cell), in another structure of that surface. Getting there from this one may take several hops, which weren't calculated.", "energy_eV": {"r²SCAN+rVV10": 6.42, "RPBE": 4.89, "rev-vdW-DF2": 5.57}}}], "from_the_starting_surface": [{"leaves_as": "Ti(g)", "its_unpaired_electrons_in_r²SCAN+rVV10": 4, "energy_eV": {"r²SCAN+rVV10": 8.52, "RPBE": 8.07, "rev-vdW-DF2": 9.17}, "methods_on_the_sign": "they agree", "bonds_cut": {"Ti–N": 5}, "atoms_tried": 1, "largest_move_of_the_rest_Å": 0.13}]}, "the_modified_layer": {"about": "All in r²SCAN+rVV10, as means over each group. For the surface's own atoms, two numbers are the values before and after the modification. Bonds are judged by distance. A back bond joins two of the starting surface's atoms, other than H and terminal groups, and counts as broken once it's 25% longer or another atom has gone into it. ICOHP (more negative for a stronger covalent bond, and not a bond energy) and the bond order ICOBI come from our DFT code's own, still provisional projection, and compare only between bonds of the same elements. Bader's charges are left out where their basins are in doubt. Löwdin's depend on the projection, and show only trends.", "added_atoms": [{"atoms": "4 O, bonded to 3 Ti", "height_over_those_Å": 0.66, "Bader_charge_e": -1.22, "Löwdin_charge_e": -0.73, "O–Ti": {"length_Å": 1.987, "range_Å": [1.87, 2.11], "ICOHP_eV": -3.97, "ICOBI": 0.59}}, {"atoms": "4 O, bonded to 2 Ti", "height_over_those_Å": 0.7, "Bader_charge_e": -1.11, "Löwdin_charge_e": -0.64, "O–Ti": {"length_Å": 1.831, "range_Å": [1.77, 1.89], "ICOHP_eV": -5.98, "ICOBI": 0.95}}], "lowest_and_highest_added_atom_over_the_starting_top_Å": [1.81, 2.1], "mean_distance_to_the_nearest_like_added_atom_Å": {"O": 2.63}, "the_surface's_atoms": [{"atoms": "4 Ti, bonded to 1 O of the added atoms", "rise_Å": 0.16, "Bader_charge_e": [1.84, 2.1], "change_of_Löwdin_charge_e": 0.21, "back_bonds_an_atom": {"before": 5.0, "kept": 5.0}, "kept_back_bonds": {"to": "N", "length_Å": [2.092, 2.098], "ICOHP_eV": [-3.52, -3.54], "ICOBI": [0.578, 0.551]}}, {"atoms": "2 Ti, bonded to 2 O of the added atoms", "rise_Å": 1.27, "Bader_charge_e": [1.84, 2.18], "change_of_Löwdin_charge_e": 0.36, "back_bonds_an_atom": {"before": 5.0, "kept": 2.0, "broken": 3.0}, "kept_back_bonds": {"to": "N", "length_Å": [2.118, 1.93], "ICOHP_eV": [-3.39, -5.07], "ICOBI": [0.551, 0.844]}}, {"atoms": "3 lifted Ti, bonded to 4 O of the added atoms", "rise_Å": 2.58, "Bader_charge_e": [1.82, 2.2], "change_of_Löwdin_charge_e": 0.38, "back_bonds_an_atom": {"before": 5.3, "kept": 1.0, "broken": 4.3}, "kept_back_bonds": {"to": "N", "length_Å": [2.133, 1.863], "ICOHP_eV": [-3.28, -5.81], "ICOBI": [0.52, 1.092]}}], "broken_back_bonds_in_the_cell": 22}, "levels_eV": {"work_function_before_and_after": {"r²SCAN+rVV10": [2.8, 4.76], "RPBE": [2.63, 4.56], "rev-vdW-DF2": [3.19, 5.01]}, "its_change": {"r²SCAN+rVV10": 1.96, "RPBE": 1.93, "rev-vdW-DF2": 1.82}}, "other_structures": {"others_that_r²SCAN+rVV10_relaxed_to_within_0.01_to_0.2_eV_a_cell": 0, "some_with_other_sites_or_bonds (which needn't be the next lowest)": [{"r²SCAN+rVV10_energy_above_this_one_eV_a_cell": 0.44, "added_atoms": "6 O bonded to 2 Ti; 2 O bonded to 3 Ti. Broken bonds of the surface's own: 20."}]}, "structure": {"about": "Relaxed in r²SCAN+rVV10, in Cartesian Å, and without its 32 deepest atoms.", "cell": [[8.449, 0.0, 0.0], [0.0, 8.449, 0.0], [0.0, 0.0, 26.0]], "added": ["O 6.31 6.14 10.49", "O 8.37 8.30 10.46", "O 4.42 0.13 10.46", "O 2.25 1.90 10.39", "O 1.71 6.30 10.34", "O 8.17 4.38 10.26", "O 4.32 3.93 10.21", "O 6.16 2.22 10.20"], "others": ["Ti 8.32 6.46 10.23", "Ti 6.29 4.11 10.12", "Ti 4.07 1.95 10.07", "Ti 5.26 7.34 9.51", "Ti 0.99 0.98 9.49", "Ti 2.11 6.42 8.59", "N 0.03 6.22 8.37", "Ti 0.16 4.14 8.36", "N 4.13 6.24 8.35", "Ti 4.04 4.22 8.31", "N 6.37 8.30 8.31", "N 1.96 8.34 8.29", "Ti 6.38 1.80 8.28", "N 8.37 2.14 8.28", "N 6.33 4.10 8.28", "N 4.30 2.14 8.23", "N 2.10 4.34 8.21", "Ti 7.46 7.32 7.14", "Ti 2.07 8.42 6.43", "Ti 4.28 6.52 6.36", "Ti 6.40 4.24 6.31", "Ti 4.20 1.99 6.26", "N 0.02 4.13 6.26", "Ti 0.01 2.04 6.25", "N 4.21 4.22 6.25", "N 6.33 2.16 6.24", "N 2.25 6.36 6.20", "Ti 2.08 4.30 6.20", "N 2.11 2.09 6.14", "N 4.09 0.01 6.14", "N 6.26 6.23 6.14", "N 0.08 0.07 6.10"]}, "notes_on_the_results": {"doubts": ["In r²SCAN+rVV10 the work function of the slab's held back has moved by -0.30 eV (12%), so the slab is thin for this layer."]}, "run_times": ["r²SCAN+rVV10 relaxation of the starting surface in our DFT code, with other functionals' single points (64 atoms): 906 s on 16 vCPUs (AMD EPYC).", "r²SCAN+rVV10 relaxations of a gas in our DFT code, with other functionals' single points, 7 runs (1 to 3 atoms): 29 to 800 s each on 8 vCPUs (AMD EPYC).", "relaxations with the treatment undone, on the learned potential PET-MAD-S (1.6): 26 s on 32 vCPUs (Intel Xeon 6975P-C).", "r²SCAN+rVV10 relaxations of the surfaces that products leave behind, in our DFT code, with other functionals' single points, 2 runs (63 to 70 atoms): 399 to 3,871 s each on 32 vCPUs (AMD EPYC, AMD EPYC 9755).", "basin hopping on the learned potentials PET-MAD-XS and PET-MAD-S (1.6), 2 runs (72 atoms): 1,041 to 1,346 s each on 16 vCPUs (AMD EPYC).", "random changes to structures, with no calculation: 8 s on 4 vCPUs (AMD EPYC).", "relaxations with a learned potential, and not DFT, 6 runs (72 atoms): 1 to 29 s each on one shared H100.", "r²SCAN+rVV10 relaxations of a coverage's candidates in our DFT code, with other functionals' single points, 3 runs (72 atoms): 829 to 2,057 s each on 32 vCPUs (AMD EPYC, AMD EPYC 9755, Intel Xeon)."]}